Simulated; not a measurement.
{"formula": "Ce3Al", "space_group": "P2_1/m", "property": "relaxed structure and formation energy", "method": {"name": "r²SCAN", "program": "dft", "known_error": "On alloys and other crystals with few anions or none in our tests, it missed measured formation enthalpies by 0.05 eV per atom and volumes by 1.5% on average."}, "notes": ["The hull is built from a list of measured and predicted phases of these elements, in the same method. Most of those were relaxed by a learned potential and then loosely by DFT, which in a few left the potential's cell as it was.", "The states at the Fermi level are averaged over about 0.1 eV.", "A label such as Ce1 counts that element's sites, in the structure's order.", "The formation energy is relative to fcc Ce and fcc Al.", "A real form can lie above another if it is made at high pressure or temperature. DFT can also misrank two forms, as r²SCAN puts rutile above anatase, and hcp Co above bcc.", "r²SCAN leaves the 4f electron of trivalent Ce at the Fermi level, which can make an insulator a metal. A partly filled 4f shell has several states in r²SCAN, and a calculation can end in one that is up to 0.1 eV per atom above the lowest.", "r²SCAN can give a metal moments that are too large, or that the real one lacks, and can choose the wrong order.", "The moment on Ce is the spin alone, without the orbital moment, which opposes the spin and is usually larger."], "caution": "Some of these results are doubtful; see the notes after them.", "structure": {"cell": {"a": 6.755, "b": 5.264, "c": 11.866, "beta": 88.92}, "sites": [["Ce", "2e", -0.013, 0.25, 0.1747], ["Ce", "2e", 0.2429, 0.25, 0.8952], ["Ce", "2e", 0.2274, 0.25, 0.4236], ["Ce", "2e", 0.4977, 0.25, 0.7044], ["Ce", "2e", 0.7246, 0.25, 0.8962], ["Ce", "2e", 0.7748, 0.25, 0.4274], ["Al", "2e", -0.0047, 0.25, 0.6673], ["Al", "2e", 0.501, 0.25, 0.1561]], "relaxed_in": "r²SCAN", "before_relaxation": {"source": "a measured one from the Crystallography Open Database", "space_group": "P2_1/m", "cell": {"a": 6.842, "b": 5.336, "c": 12.458, "beta": 90.31}, "sites": [["Ce", "2e", 0.005, 0.25, 0.152], ["Ce", "2e", 0.235, 0.25, 0.902], ["Ce", "2e", 0.282, 0.25, 0.437], ["Ce", "2e", 0.456, 0.25, 0.69], ["Ce", "2e", 0.709, 0.25, 0.935], ["Ce", "2e", 0.764, 0.25, 0.429], ["Al", "2e", 0, 0.25, 0.658], ["Al", "2e", 0.55, 0.25, 0.19]]}}, "values": {"formation_energy_eV_per_atom": -0.219, "energy_above_hull_meV_per_atom": 11, "cohesive_energy_eV_per_atom": 4.1, "band_gap_eV": 0.0, "states_at_fermi_level_per_eV_per_atom": 1.78, "unenhanced_sommerfeld_coefficient_mJ_per_K2_per_mol_of_atoms": 4.19, "density_g_per_cm3": 7.04, "volume_Å3_per_atom": 26.36, "magnetic_order": "ferromagnetic", "kind_of_order_is_decided_in_this_method": false, "net_moment_μB_per_formula_unit": 2.87, "dimensions_of_bonding": 3, "is_polar": false, "nearest_neighbours_Å": {"Ce–Ce": 2.77, "Ce–Al": 3.11}, "neighbours": {"Ce1 and Ce3": "8 Ce at 3.06 to 3.83 Å and 4 Al at 3.23 to 3.64 Å [anticuboctahedron]", "Ce2": "8 Ce (1 at 2.82 and 7 at 3.17 to 3.71 Å) and 4 Al (2 at 3.20, 1 at 3.21 and 1 at 3.58 Å) [anticuboctahedron]", "Ce4": "8 Ce (2 at 2.77 to 2.82 and 6 at 3.55 to 3.83 Å) and 4 Al (2 at 3.11, 1 at 3.38 and 1 at 3.43 Å) [anticuboctahedron]", "Ce5": "8 Ce (1 at 2.77 and 7 at 3.25 to 3.78 Å) and 4 Al (2 at 3.11, 1 at 3.25 and 1 at 3.41 Å) [anticuboctahedron]", "Ce6": "8 Ce at 3.06 to 3.75 Å and 4 Al (1 at 3.24, 2 at 3.25 and 1 at 3.74 Å) [anticuboctahedron]", "Al1": "12 Ce at 3.21 to 3.43 Å [anticuboctahedron]", "Al2": "12 Ce at 3.11 to 3.74 Å [anticuboctahedron]"}, "lowest_mixture_of_other_formulas": [{"formula": "Ce17Al12", "space_group": "I-43m", "share_of_atoms": 0.604, "formation_energy_eV_per_atom": -0.352, "structure_is_by_analogy": true}, {"formula": "Ce", "share_of_atoms": 0.396}], "energy_above_that_mixture_meV_per_atom": -6}, "measured": ["The calculation began from the structure of COD 1522358 (Physik (Berlin) 163, 587, 1990).", "Measured on Ce3Al (α, Ni3Sn type, P63/mmc): Sommerfeld coefficient 63.8 mJ/(K²·mol of atoms) (high-temperature value, above magnetic order, specific heat).", "Measured on Ce3Al (α, Ni3Sn type, P63/mmc): band gap 0 eV (a metal, no gap).", "Measured on Ce3Al (hexagonal, P63/mmc): density 6.342 g/cm³ (X-ray density).", "Measured on Ce3Al (P63/mmc): formation enthalpy -22 kcal/mol, or -0.239 eV/atom (298 K).", "Measured on Ce3Al (P63/mmc): formation enthalpy -108 kJ/mol (powder, 300 K, direct isoperibol calorimetry).", "Measured on Ce3Al (P63/mmc): formation enthalpy -22 kcal/mol (298 K).", "Measured: volume 28.43 Å³/atom (diffraction)."], "notes_on_the_results": {"notes": ["DFT reaches this structure both by itself and after a learned potential has taken the relaxation's first steps. No distortion of lower symmetry was looked for, except any that an order of spins or orbitals brings, so the crystal may be unstable against one.", "The crystal's relaxation moved far from the starting structure.", "Its volume ends 7% smaller than in the measured structure from which it began, which is beyond the usual error.", "The crystal lies 11 meV per atom above another structure of this formula, one from the Materials Project in space group Pm-3m. That structure has a formation energy of −0.229 eV per atom and 26.8 Å³ per atom, and is listed with 4 atoms in its primitive cell. On its own mesh of k-points, that structure's gap is zero in r²SCAN. The Materials Project or the COD lists a sample in that space group.", "The relaxed crystal is itself among the listed phases, one from the Materials Project, and the Materials Project or the COD lists a sample in its space group.", "The magnetic order is undecided, since the lowest states are too close to rank with confidence."]}, "run_times": {"relaxation_and_ground_state": ["r²SCAN single point, 2 runs (16 atoms, 24 k-points, spin-polarised): 2.4 to 3.9 min each on 4 vCPUs (AMD EPYC).", "r²SCAN single point, 52 runs: from 47 s (16 atoms, 120 k-points, light settings) to 20 min (32 atoms, 60 k-points, spin-polarised, light settings) on 16 vCPUs (AMD EPYC), summing to 4.2 h.", "r²SCAN relaxation, 11 runs (spin-polarised): from 19 min (16 atoms, 105 k-points, 14 steps) to 1.9 h (16 atoms, 96 k-points, 12 steps) on 16 vCPUs (AMD EPYC), summing to 8.7 h.", "r²SCAN relaxation, 2 runs (spin-polarised): 36 min (16 atoms, 240 k-points, 2 steps) and 3.4 h (32 atoms, 48 k-points, 12 steps) on 32 vCPUs (Intel Xeon).", "r²SCAN relaxation, with its SCF unconverged, 5 runs (spin-polarised): from 3.6 min (16 atoms, 36 k-points, 2 steps) to 12 min (16 atoms, 240 k-points) on 16 vCPUs (AMD EPYC), summing to 38 min.", "r²SCAN single point, with its SCF unconverged (16 atoms, 120 k-points, spin-polarised, light settings): 7.6 min on 16 vCPUs (AMD EPYC).", "r²SCAN single point with band energies (16 atoms, 240 k-points, bands at 168 k-points, spin-polarised): 6.0 min on 16 vCPUs (AMD EPYC).", "Together these used 349 vCPU-hours."]}}